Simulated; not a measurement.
{"formula": "Ba2TiOF6", "space_group": "Cc", "property": "doping limits", "method": {"name": "r²SCAN supercells of the charged native defects, at one k-point, corrected for their size, and set against HSE06's band edges", "program": "VASP 6.6.1, with our DFT code for the band edges and the permittivity, and pydefect 0.10.1 for the correction", "known_error": "Where two crystals' limits differed by 0.75 eV or more, the one with the lower value had reached the higher measured carrier density in 26 of 26 p-type pairs, mostly against three oxides, and 36 of 47 n-type ones, and in wide gaps the limits can be too hopeful by 0.7 eV or more."}, "notes": ["The limits are from vacancies of Ba, Ti, O and F; interstitial Ba, Ti, O and F; the antisites F on O, F on Ba, F on Ti, O on Ba, O on Ti, Ba on F, Ba on O, Ti on F, Ti on O, Ti on Ba and O on F. Of the sites of F, only three were calculated. Net charges are in brackets, with any spin. With its electrons paired, each is taken at its usual charges, or, if it has none, at growing charges of both signs, up to one that is too great for it, and beyond 4 only as far as its ions' full charges lead. Unpaired electrons are tried where one of those states has a level for them. A listed state needn't be the defect's stable one anywhere in the gap, and at a high charge may include carriers that the host traps beside it. The supercell has 80 atoms, and its images lie 11.4 Å apart. There, at one mean-value k-point, away from Γ, VASP relaxed 155 defect structures with PBEsol, and then, with r²SCAN, each defect's best at each charge that it held. A relaxation stops, often at its first step in the second functional, once it is predicted to gain under 4 meV more in the first or 8 meV in the second, and that gain is counted. One that runs out of steps may have up to 50 meV left. The size correction (after Kumagai and Oba) uses a static permittivity of 10.6 to 13.0 by axis.", "A limit is the Fermi level at which the first of these native defects costs nothing, and says nothing of whether a dopant dissolves or is shallow. The growth may be as rich in F as the element is at 0 K, and isn't limited by the hot gas.", "The remaining notes are on the crystal's structure and ground state.", "In a wide-gap oxide of Ti, V, Nb, Ta, Mo or W, the gap in r²SCAN is typically 0 to 15% below the measured edge of absorption, by our tests."], "caution": "Some of these results are doubtful; see the notes after them.", "structure": {"cell": {"a": 11.411, "b": 9.306, "c": 7.224, "beta": 126.73}, "sites": [["Ba", "4a", 0, 0.1203, 0], ["Ba", "4a", 0.2027, 0.3265, 0.655], ["Ti", "4a", 0.3767, 0.0063, 0.569], ["O", "4a", 0.3723, 0.0632, 0.7934], ["F", "4a", 0.0018, 0.1456, 0.3719], ["F", "4a", 0.0584, 0.4053, 0.1771], ["F", "4a", 0.1872, 0.0863, 0.8903], ["F", "4a", 0.2814, 0.1823, 0.3906], ["F", "4a", 0.3165, 0.4585, 0.0477], ["F", "4a", 0.4769, 0.1687, 0.209]], "relaxed_in": "r²SCAN", "starting_structure": "a measured one from the Crystallography Open Database"}, "values": {"host_band_gap_eV": 5.86, "p_type_limit_above_valence_band_eV": null, "n_type_limit_below_conduction_band_eV": null, "growth_for_these_limits": "the best for each doping", "are_only_lower_bounds": true}, "ground_state": {"method": "r²SCAN", "program": "our DFT code", "energy_above_hull_meV_per_atom": 7, "magnetic_order": "none"}, "notes_on_the_results": {"notes": ["Aligned by the mean electrostatic potential, HSE06's valence-band top lies 0.86 eV below r²SCAN's, and its conduction-band bottom 0.58 eV above r²SCAN's, whose gap is 4.42 eV with the supercell's settings. HSE06 can make a gap this wide too narrow, and both limits too hopeful. In our tests the limits were up to 0.7 eV too hopeful in main-group oxides and nitrides, and the gaps fell shortest in salts, while those of titanates and a tantalate were about right. The chemical potentials are bounded by the crystal's competing phases, calculated in our DFT code with r²SCAN at 0 K, and by O₂ at 1000 K and 1 bar, with free energies from CODATA and the NIST-JANAF tables. Any lower form of its own formula is ignored. These energies put the crystal 7 meV per atom above its competing phases of other formulas, which is within the functional's error, so it is taken as level with them, which narrows the chemical potentials' range or fixes them.", "p-type limit: not settled, since a calculation gave no energy for interstitial F (+), interstitial Ti (4+) and Ti on Ba (2+), which might pin first. The structures that did settle put it at 3.28 eV or more, counted from the valence-band top into the gap. With the Fermi level at that value, F on O (+) costs nothing. This is with chemical potentials, counted from the elements at 0 K, of −6.60 eV for Ba, −7.78 eV for Ti, −1.10 eV for O and −2.98 eV for F, in equilibrium with O₂ gas at 1000 K and 1 bar, solid BaF₂ from the Materials Project, solid BaTiOF₄ from the Materials Project and solid TiO₂ from the Materials Project.", "In that growth, with the Fermi level at the valence-band top, the formation energies, in the order in which the donors would pin it, are −3.28 eV for F on O (+), −2.76 eV for the F vacancy (+), −4.96 eV for the O vacancy (2+), −5.30 eV for Ba on F (3+), −6.74 eV for Ti on F (4+, spin 1/2), −7.79 eV for Ti on F (5+), −6.64 eV for Ti on O (5+, spin 1/2), −2.57 eV for interstitial Ba (2+), −7.41 eV for Ti on O (6+), −2.13 eV for Ti on F (3+), −2.00 eV for Ti on O (4+), 1.04 eV for Ti on O (3+, spin 1/2), 2.59 eV for Ti on F (2+, spin 1/2), 4.69 eV for F on Ba (2+, spin 1/2), 5.05 eV for Ti on O (2+), 6.92 eV for O on Ti (2+), 9.09 eV for F on Ti (2+, spin 1/2), 5.56 eV for F on Ba (+), 7.17 eV for Ti on F (+), 7.76 eV for O on Ti (+, spin 1/2) and 10.64 eV for F on Ti (+, spin 1). For Ba on O (4+) and a lower form of Ti on F (3+) there is only a rough estimate from PBEsol, by which each would pin the Fermi level later. F on O (+) has 2 Ti at 2.01 to 2.12 Å and 1 Ba at 2.92 Å, where O had 2 Ti at 1.73 to 2.07 Å and 1 Ba at 2.90 Å.", "n-type limit: not settled, since a calculation gave no energy for the F vacancy (−), which might pin first. The structures that did settle put it at 0.05 eV or more, counted from the conduction-band bottom into the gap. With the Fermi level at that value, O on F (−) costs nothing. This is with chemical potentials, counted from the elements at 0 K, of −3.35 eV for Ba, −1.08 eV for Ti, −4.55 eV for O and −4.60 eV for F, in equilibrium with solid BaF₂ from the Materials Project, solid BaTiOF₄ from the Materials Project, solid Ti₂O₃ from the Materials Project and solid BaTiF₅ from our own calculations. The limit depends on how stable solid BaTiF₅ really is, for which only a predicted structure was used.", "In that growth, with the Fermi level at the conduction-band bottom, the formation energies, in the order in which the acceptors would pin it, are −0.05 eV for O on F (−), 0.69 eV for the Ba vacancy (2−), 0.45 eV for interstitial F (−), 2.09 eV for F on Ba (3−), 2.89 eV for the Ti vacancy (4−), 2.16 eV for interstitial O (2−), 5.50 eV for the Ti vacancy (3−, spin 1/2), 8.77 eV for O on Ti (4−), 5.33 eV for F on Ba (2−, spin 1/2), 8.96 eV for F on Ti (3−), 9.74 eV for O on Ti (3−, spin 1/2), 7.84 eV for O on Ba (2−), 4.61 eV for the Ba vacancy (−, spin 1/2), 4.67 eV for interstitial O (−, spin 1/2), 11.50 eV for O on Ti (2−, spin 1), 12.42 eV for F on Ti (2−, spin 1/2), 8.50 eV for F on Ba (−), 11.20 eV for O on Ba (−, spin 1/2), 15.22 eV for O on Ti (−, spin 1/2) and 17.20 eV for F on Ti (−). For a lower form of interstitial O (2−) and a lower form of F on Ti (−) there is only a rough estimate from PBEsol, by which each would pin the Fermi level later. O on F (−) has 1 Ti at 1.76 Å and 3 Ba at 2.73 to 2.79 Å, where F had 1 Ti at 1.96 Å and 3 Ba at 2.79 to 2.88 Å.", "F on Ba (3+), F on Ti (3+), O on Ba (2+), O on Ba (+), O on Ti (4+) and O on Ti (3+) are left out, since each doesn't hold that charge here, and takes electrons from the valence band or from distant atoms. The O vacancy (+), interstitial Ba (+), Ba on F (+), Ba on F (2+), Ba on F (−), Ti on F (−) and Ti on O (2−) are left out, since each doesn't hold that charge here, and gives electrons to the conduction band or to distant atoms. Ba on O (2+), F on Ti (5−), O on Ba (4−), O on Ti (6−), Ba on O (2−), Ba on O (4−) and Ti on O (−) are left out, since each gave no energy, so a limit may in truth lie deeper in the gap. Whether a defect holds a charge was tested only in PBEsol or r²SCAN, so a state that is left out might be held with the Fermi level between r²SCAN's band edge and HSE06's. One of the runs for each of F on Ba (3+), F on Ti (3+), F on Ti (2+, spin 1/2), O on Ba (2+), Ba on F (+), Ti on F (3+), Ti on F (5+), F on Ba (3−), O on Ti (4−), O on Ti (3−, spin 1/2), Ba on F (−) and Ti on F (−) gave no usable energy, so a cheaper form may have been missed."]}, "run_times": {"this_property": ["Our DFT code, r²SCAN single point (20 atoms, 32 k-points): 17 s on 4 vCPUs (AMD EPYC).", "Our DFT code, HSE06 single point with band energies (20 atoms, 18 k-points, bands at 2 k-points): 73 s on 16 vCPUs (AMD EPYC).", "Our DFT code, r²SCAN single point with band energies (20 atoms, 60 k-points, bands at 4 k-points): 47 s on 4 vCPUs (AMD EPYC).", "Our DFT code, r²SCAN DFPT Γ-point phonons, permittivity and Born charges with their ground state (20 atoms, 32 k-points, further k-points of its own for the field's response): 53 s on 16 vCPUs (AMD EPYC).", "pydefect, finite-size charge corrections, 153 runs: 1 to 3 s each on 4 vCPUs, summing to 5.4 min.", "Its runs, timed or not, include those on the perfect crystal, and any on an element, but not those behind its hull of competing phases."]}}